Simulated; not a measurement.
{"formula": "Na4EuSi2Se6", "space_group": "C2", "property": "relaxed structure and formation energy", "method": {"name": "r²SCAN+rVV10", "program": "dft"}, "notes": ["A learned potential took the relaxation's first steps, and DFT finished it. No distortion of lower symmetry was looked for, except any that an order of spins or orbitals brings, so the crystal may be unstable against one.", "The hull is built from a list of measured and predicted phases of these elements, in the same method. Most of those were relaxed by a learned potential and then loosely by DFT, which in a few left the potential's cell as it was.", "A label such as Na1 counts that element's sites, in the structure's order.", "Our list of phases has no other structure of this formula, so none was compared.", "r²SCAN can make the volume of a compound of divalent Eu 5% too small.", "r²SCAN+rVV10 can choose the wrong magnetic order, or give one to a crystal that really has none."], "caution": "Some of these results are doubtful; see the notes after them.", "structure": {"cell": {"a": 7.035, "b": 12.141, "c": 7.861, "beta": 107.37}, "sites": [["Na", "2a", 0, 0, 0], ["Na", "2a", 0, 0.3259, 0], ["Na", "2a", 0, 0.674, 0], ["Na", "2b", 0, 0.1662, 0.5], ["Eu", "2b", 0, 0.8343, 0.5], ["Si", "4c", 0.0503, 0.5001, 0.6552], ["Se", "4c", 0.2271, 0.501, 0.2518], ["Se", "4c", 0.2381, 0.655, 0.7478], ["Se", "4c", 0.2357, 0.3444, 0.7473]], "relaxed_in": "r²SCAN+rVV10", "before_relaxation": {"source": "a calculated one from the Alexandria database", "space_group": "C2", "cell": {"a": 7.145, "b": 12.341, "c": 8.023, "beta": 107.38}, "sites": [["Na", "2a", 0, 0, 0], ["Na", "2a", 0, 0.3285, 0], ["Na", "2a", 0, 0.6686, 0], ["Na", "2b", 0, 0.1652, 0.5], ["Eu", "2b", 0, 0.8326, 0.5], ["Si", "4c", 0.0499, 0.4989, 0.6531], ["Se", "4c", 0.2266, 0.4979, 0.2559], ["Se", "4c", 0.2335, 0.6537, 0.7464], ["Se", "4c", 0.2369, 0.3454, 0.7456]]}}, "values": {"formation_energy_eV_per_atom": -1.26, "energy_above_hull_meV_per_atom": 0, "cohesive_energy_eV_per_atom": 3.78, "band_gap_eV": 0.8, "gap_is_direct": false, "least_direct_gap_eV": 0.82, "density_g_per_cm3": 4.01, "volume_Å3_per_atom": 24.65, "magnetic_order": "ferromagnetic", "kind_of_order_is_decided_in_this_method": false, "net_moment_μB_per_formula_unit": 7.0, "dimensions_of_bonding": 3, "is_polar": true, "nearest_neighbours_Å": {"Si–Se": 2.28, "Na–Se": 2.95, "Eu–Se": 3.06}, "neighbours": {"Na1, Na2 and Na3": "6 Se at 2.95 to 3.14 Å [NaSe₆ octahedron, angles 78 to 101°]", "Na4": "6 Se (4 at 3.05 and 2 at 3.06 Å) [NaSe₆ octahedron, angles 87 to 98°]", "Eu": "6 Se (4 at 3.06 and 2 at 3.07 Å) [EuSe₆ octahedron, angles 87 to 97°]", "Si": "3 Se (1 at 2.28 and 2 at 2.29 Å) and 1 Si at 2.33 Å [SiSe₃, with angles of 111°]", "Se1, Se2 and Se3": "1 Si at 2.28 to 2.29 Å, 4 Na at 2.95 to 3.14 Å and 1 Eu at 3.06 to 3.07 Å"}, "shortest_distances_of_other_pairs_Å": {"Na–Si": 3.5, "Na–Na": 3.96}, "lowest_mixture_of_other_formulas": [{"formula": "Na4Si2Se5", "space_group": "P-1", "share_of_atoms": 0.796, "formation_energy_eV_per_atom": -1.047, "structure_is_by_analogy": true}, {"formula": "NaEu4Se5", "space_group": "C2/m", "share_of_atoms": 0.184, "formation_energy_eV_per_atom": -2.18, "structure_is_by_analogy": true}, {"formula": "Eu3Si2Se7", "space_group": "P3", "share_of_atoms": 0.014, "formation_energy_eV_per_atom": -1.503, "structure_is_from": "our own calculations"}, {"formula": "Si", "share_of_atoms": 0.007}], "energy_above_that_mixture_meV_per_atom": -5}, "measured": ["Measured on Na8Eu2(Si2Se6)2 (monoclinic): density 3.908 g/cm³ (single crystal, calculated from X-ray cell)."], "notes_on_the_results": {"notes": ["Through their 6 Se, Na1 to Na3 each share edges with 8 Na, 2 Eu and 2 Si, and corners with 2 Na (Na–Se–Na 173 to 174°), 2 Eu and 2 Si. Through its 6 Se, Na4 shares edges with 6 Na and 3 Eu, and corners with 6 Na (Na–Se–Na 173 to 174°) and 6 Si. Through its 6 Se, Eu shares edges with 9 Na, and corners with 6 Na and 6 Si. Through its 3 Se, Si shares edges with 3 Na, and corners with 6 Na and 3 Eu.", "The formation energy is relative to bcc Na, distorted bcc Eu (antiferromagnetic in r²SCAN+rVV10), diamond Si and trigonal Se.", "The relaxed crystal is itself among the listed phases, one from Alexandria.", "The magnetic order is undecided, since the lowest states are too close to rank with confidence. The spins lie 7.0 Å or more apart and hardly couple, so they would be paramagnetic at all but the lowest temperatures.", "The band gap is indirect, from Γ to a point near k = (0.67, 0, −0.5). Both edges of the gap belong to the majority spin. The least direct gap within one spin lies at a point near k = (0.67, 0, −0.5). r²SCAN puts europium's filled 4f states too high, so the real gap may be much wider than r²SCAN's. Here k is in the reciprocal axes of the conventional cell."], "on_the_method": {"known_error": "On compounds with a large volume per atom in our tests, it missed measured formation enthalpies by 0.06 eV per atom and volumes by 1.7% on average. Its competing phases and elements may have used any of our builds. Put on one zero, their energies agreed within 0.13 meV per atom in nine of ten, but about one magnetic run in fifty ended in another state."}}, "run_times": {"relaxation_and_ground_state": ["The learned potential PET-OMat, first guess at the structure, which DFT may not use (13 atoms): 8 s on 4 vCPUs (AMD EPYC).", "r²SCAN+rVV10 single point (13 atoms, 30 k-points, spin-polarised): 28 s on 4 vCPUs (Intel Xeon).", "r²SCAN+rVV10 single point, 11 runs (spin-polarised): from 11 s (26 atoms, 32 k-points, light settings) to 75 s (26 atoms, 81 k-points) on 16 vCPUs, summing to 6.1 min.", "r²SCAN+rVV10 relaxation (13 atoms, 63 k-points, spin-polarised, 6 steps): 21 s on 16 vCPUs (AMD EPYC).", "r²SCAN+rVV10 single point with band energies, 2 runs (13 atoms, 162 k-points, spin-polarised): 48 s (bands at 16 k-points) and 1.7 min (bands at 138 k-points) on 16 vCPUs (Intel Xeon).", "Together these used 2.4 vCPU-hours."]}}